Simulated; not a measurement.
{"formula": "ThPa2O6", "space_group": "P-3m1", "property": "magnetic ground state among collinear orders", "method": {"name": "r²SCAN", "program": "dft", "known_error": "On compounds of Ce, Yb and the actinides in our tests, it told rightly whether a magnet has a net moment or is an antiferromagnet in 29 of 41, and gave moments to 30 of 43 that have no magnetic order. Its competing phases and elements may have used any of our builds. Put on one zero, their energies agreed within 0.13 meV per atom in nine of ten, but about one magnetic run in fifty ended in another state."}, "notes": ["The moments are spins alone, and a site's is that within a sphere whose radius is about 0.4 of its atom's shortest bond.", "The values with spin–orbit coupling rest on a further run, with no atom moved and the spins started along c. All the others leave it out.", "The polarisation is averaged over about 0.1 eV.", "Few compounds of Pa have been made, so a missing competing phase is likelier than usual.", "A partly filled 5f shell has several states in r²SCAN, and a calculation can end in one that is up to 0.1 eV per atom above the lowest, with another gap and another ranking of the magnetic orders.", "The moments on protactinium are the spins alone, without the orbital moment, which opposes the spin and is usually as large or larger. The real moments on protactinium, and their order, may be quite different, or they may vanish.", "r²SCAN can give a metal moments that are too large, or that the real one lacks, and can choose the wrong order."], "caution": "Some of these results are doubtful; see the notes after them.", "values": {"magnetic_order": "ferromagnetic", "kind_of_order_is_decided_in_this_method": false, "net_moment_μB_per_formula_unit": 2.0, "magnetisation_T": 0.19, "site_moments_μB": {"Th": 0.04, "Pa": 0.68}, "spin_polarisation_at_fermi_level_percent": 98, "whole_band_gap_of_the_insulating_spin_eV": 4.62, "with_spin_orbit": {"sizes_of_spin_moments_μB": {"Pa": 0.48}, "net_spin_moment_μB_per_formula_unit": 1.45}, "without_it_on_the_same_k_points": {"sizes_of_spin_moments_μB": {"Pa": 0.68}, "net_spin_moment_μB_per_formula_unit": 2.0}, "list_of_orders": [{"order": "parallel spins", "energy_meV_per_magnetic_atom": 0}, {"order": "spins opposed in none of the Pa–Pa pairs at 3.85 Å and all at 6.80 Å", "energy_meV_per_magnetic_atom": 0.1}, {"order": "spins opposed in 1/6 of the Pa–Pa pairs at 3.85 Å and 1/3 at 6.80 Å", "energy_meV_per_magnetic_atom": 5.3}, {"order": "spins opposed in 2/3 of the Pa–Pa pairs at 3.85 Å and 1/3 at 6.80 Å", "energy_meV_per_magnetic_atom": 19.8}, {"order": "spins opposed in all of the Pa–Pa pairs at 3.85 Å and none at 6.80 Å", "energy_meV_per_magnetic_atom": 28}]}, "structure": {"cell": {"a": 3.894, "c": 9.544}, "sites": [["Th", "1a", 0, 0, 0], ["Pa", "2d", "1/3", "2/3", 0.336], ["O", "2c", 0, 0, 0.2564], ["O", "2d", "1/3", "2/3", 0.0883], ["O", "2d", "1/3", "2/3", 0.5804]], "relaxed_in": "r²SCAN", "starting_structure": "a calculated one from the Alexandria database"}, "ground_state": {"method": "r²SCAN", "program": "dft", "energy_above_hull_meV_per_atom": 15}, "notes_on_the_results": {"notes": ["By their coarse meshes of k-points, the list's energies can be several meV off.", "The magnetic order is undecided, since the lowest states are too close to rank with confidence. One of them has opposed spins and no net moment, and the values are for another.", "This is the lowest state found from ten collinear starts. The list's distances and energies, per Pa, are from rougher runs with fewer k-points, on the structure relaxed from parallel spins. With the full k-points, and relaxed only where that promised a gain, the best other state lies 0.2 meV per Pa higher. The list leaves out further states, from +20 up.", "It is a half-metal, with its gap in the minority spin. r²SCAN puts the filled 5f levels of protactinium too high and the empty ones too low, which can close a gap, and then makes its magnetic order and spin polarisation unreliable. Such salts are usually insulators, so the real crystal may well have a gap.", "Spin–orbit coupling takes the ground state's density of states at the Fermi level from 0.26 to 0.61 per eV per atom. So large a change may come from a sharp peak, and is then unreliable."]}}